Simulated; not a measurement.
{"film": "amorphous Nb₂O₅", "guest": "Rb", "method": "Plane-wave PAW DFT in our DFT code, at Γ, in fixed periodic cells with one added atom of the guest. Many starts were proposed by a learned potential, and r²SCAN found every structure here, with a cutoff of 330 eV, coarse grids and a held total spin. Energies are single points at those structures, with a free spin and the program's search for lower electronic states, in r²SCAN, r²SCAN+rVV10 and PBEsol at 570 eV, and in HSE06 and DD-PBE0 at 510 eV. (The cutoffs are smooth, and the program's warnings quote their upper ends, 10% higher.) Another method may prefer another site, spin or path than r²SCAN's. DD-PBE0 is PBE0 with 1/ε∞ of exact exchange, here 0.21. A full shell with a wide gap was tested for a magnetic state only in r²SCAN. There is no spin–orbit coupling, and no thermal or zero-point term. A cell's highest filled and lowest empty Kohn–Sham levels are given where they lie at the guest, shifted for its images, which can put them outside the gap.", "cells": "The film is modelled by 6 periodic cells, with no surface, which were chosen from 8 for a low energy and a wide gap. First the learned potential PET-MAD-S 1.6 quenched them from the melt at a median rate of about 60 K/ps, with springs to keep hot anions from pairing. r²SCAN, in an earlier build of our DFT code, then aged each by keeping whichever of over 100 local disturbances lowered it, and r²SCAN+rVV10 relaxed it to zero stress. This record uses 2 of them.", "check_against_measurements": "We found no measured energy of solution or charge level to check these against. Ten ions' bonds in silica, two silicate glasses and As₂Se₃ were a mean of 3.7% from those in X-ray absorption, and mostly too long, which missed our mark of 3%. The measured ions have compensating charges nearby, which these lack, and six are in a glass of another composition.", "known_errors": "Cells scatter by a median 0.14 eV, and in 10 trials another seed's first search moved the stablest energy by a mean of 0.15 eV (each about 6% of a typical one), and at worst by 0.65 eV. In cells four times as large, 9 energies at charge +1 moved by a mean of 0.02 eV (about 1%), 16 at +2 by 0.10 eV (2%), and 10 at higher charges by 0.25 eV (5%), and at worst by 0.53 eV. About a tenth of charged sites have a potential that is centred away from the guest, and can be further off. VASP's r²SCAN, at the same structures, differed from 21 energies of solution by a mean of 0.04 eV (1.5%). A search twice as hard found a site over 0.1 eV lower for 16 of 81 charges, and ended that much higher for 3. Real films have rarer and deeper sites, and other defects, than a few small cells do, and their density may differ.", "film_alone": {"atoms_in_a_cell": {"Nb": 30, "O": 75}, "density_g_per_cm3": 4.68, "r²SCAN_permittivity_at_Γ_as_a_median_of_three_cells": {"static": 28.26, "optical": 4.8}, "gap_at_Γ_eV": {"r²SCAN": 3.12, "r²SCAN+rVV10": 3.12, "PBEsol": 2.72, "HSE06": 4.12, "DD-PBE0": 4.53}}, "definitions": "An energy of solution is that of moving one atom from its own crystal (bcc Rb, relaxed in each semilocal method on a dense mesh), or from the vacuum, to the lowest site found in a cell. Any electrons go to or from the middle of that method's gap. A real contact sets another Fermi level, and each eV higher adds the charge × 1 eV, so a negative energy needn't mean that the metal dissolves. A charge is the whole cell's, and needn't be the guest's oxidation state. Its images are corrected by Kumagai and Oba's scheme. Charges from 0 to +1 were tried. A learned potential relaxed over 100 starts in a cell, in its voids and its bonds, and at each charge r²SCAN relaxed the lowest few and some others. The guest replaces no atom, so a slow reaction with the film could end lower. A charge has values only if r²SCAN leaves no loose electron, hole or spin in the film in at least half of the cells, though the film's own bonds may take up or give a pair of electrons. A level under 0 or over the gap lies in a band. Two of the film's atoms count as bonded up to 0.33 Å over their covalent radii's sum, unless both are Si, Ge, B or P and they share two or more N, O or C neighbours. A bond is listed as broken or made only if their distance also changes by over 0.5 Å, and a metal's contacts with metals, Si or Ge aren't listed.", "stablest_charge_at_mid-gap": {"r²SCAN": "+1", "r²SCAN+rVV10": "+1", "PBEsol": "+1", "HSE06": "+1", "DD-PBE0": "+1"}, "its_mean_energy_of_solution_eV": {"from_its_crystal": {"r²SCAN": -3.67, "r²SCAN+rVV10": -3.98, "PBEsol": -3.41}, "from_the_free_atom": {"r²SCAN": -4.41, "r²SCAN+rVV10": -4.81, "PBEsol": -4.24, "HSE06": -4.22, "DD-PBE0": -4.16}}, "references'_moments_μB": {"the_free_atom": 1.0}, "methods_agree_on": {"the_sign_from_its_crystal": true, "the_sign_from_the_free_atom": true}, "by_charge": {"+1": {"mean_from_its_crystal_eV": {"r²SCAN": -3.67, "r²SCAN+rVV10": -3.98, "PBEsol": -3.41}, "mean_from_the_free_atom_eV": {"r²SCAN": -4.41, "r²SCAN+rVV10": -4.81, "PBEsol": -4.24, "HSE06": -4.22, "DD-PBE0": -4.16}, "r²SCAN_lowest_sites": {"cell 1": {"from_its_crystal_eV": -3.84, "charge_correction_in_that_eV": 0.14, "film's_bonds_changed": {"broken": {"Nb–O": 2}, "made": {"Nb–O": 2}}, "neighbours_Å": "O 2.73, O 2.80, O 2.86, O 2.91, O 2.96, O 3.19, O 3.22, O 3.27, O 3.27", "guest's_Bader_charge_e": 0.89, "cell's_moment_μB": 0, "atoms_within_3.6_Å_of_the_guest_xyz": "O -1.56 0.66 2.15; O 2.15 1.79 -0.09; O 1.21 -2.57 -0.31; O -1.69 1.45 -1.86; O -2.91 -0.47 0.28; O 2.81 -0.50 -1.44; O -0.23 -2.14 2.40; O -0.14 3.23 -0.48; O -1.52 -2.89 0.21; O 0.71 0.36 3.33; O 0.81 1.73 -2.91; Nb 1.40 2.91 -1.44"}, "cell 2": {"from_its_crystal_eV": -3.49, "charge_correction_in_that_eV": 0.09, "film's_bonds_changed": {"broken": {"Nb–O": 7}, "made": {"Nb–O": 5}}, "neighbours_Å": "O 2.76, O 2.86, O 2.87, O 2.87, O 2.90, O 3.10, O 3.30, O 3.36, O 3.38", "guest's_Bader_charge_e": 0.89, "cell's_moment_μB": 0, "atoms_within_3.6_Å_of_the_guest_xyz": "O 2.06 -1.84 0.00; O -0.88 2.61 0.76; O 1.48 1.90 1.56; O -2.54 -0.17 1.32; O -2.37 -0.33 -1.64; O 1.57 2.41 -1.15; O 3.18 0.54 -0.69; O 1.16 -0.68 3.08; O -0.65 1.14 3.11; Nb -3.33 -0.89 -0.10; O -2.31 -2.60 -0.02; Nb 2.86 -1.38 -1.55; Nb 1.09 3.39 0.30; O -0.45 -0.37 -3.53"}}}}, "charges_with_no_value": {"0": "In r²SCAN an electron lies in the film, away from the guest, in most or all of the cells."}, "run_times": ["the guest's starting places, by geometry alone, 2 runs: 5 s each on 4 vCPUs (AMD EPYC 9755).", "relaxations with a learned potential, and not DFT, 8 runs (106 atoms): 5 to 20 s each on one shared H100.", "relaxations at each charge, in r²SCAN at the searches' cutoff, in our DFT code, 2 runs (106 atoms): 32 to 33 s each on one H100.", "single points in r²SCAN, then r²SCAN+rVV10, then PBEsol, with the search for lower states, in our DFT code, 4 runs (105 to 106 atoms): 90 to 165 s each on 8 vCPUs (AMD EPYC, AMD EPYC 9755, Intel Xeon).", "single points in HSE06, then DD-PBE0, with the search for lower states, in our DFT code, 2 runs (105 atoms): 14 to 19 s each on one H200.", "relaxations of the film with the guest taken out, in r²SCAN at the searches' cutoff, in our DFT code, 2 runs (105 atoms): 67 to 79 s each on 4 vCPUs (AMD EPYC 9755).", "single points in r²SCAN, with the search for lower states, in our DFT code, 2 runs (105 atoms): 91 to 103 s each on 8 vCPUs (AMD EPYC 9755).", "single points in HSE06, then DD-PBE0, with the search for lower states, in our DFT code, 2 runs (106 atoms): 17 to 19 s each on one H100.", "the free atom in r²SCAN, in our DFT code (1 atoms): 24 s on 8 vCPUs (AMD EPYC).", "the free atom in r²SCAN+rVV10, in our DFT code (1 atoms): 31 s on 8 vCPUs (AMD EPYC).", "the free atom in PBEsol, in our DFT code (1 atoms): 10 s on 8 vCPUs (AMD EPYC).", "the free atom in HSE06, in our DFT code (1 atoms): 27 s on 8 vCPUs (AMD EPYC).", "the free atom in DD-PBE0, in our DFT code (1 atoms): 43 s on 8 vCPUs (AMD EPYC 9755).", "the guest's own crystal, relaxed in r²SCAN, in our DFT code (1 atoms): 12 s on 8 vCPUs (AMD EPYC).", "the guest's own crystal, relaxed in r²SCAN+rVV10, in our DFT code (1 atoms): 15 s on 8 vCPUs (AMD EPYC).", "the guest's own crystal, relaxed in PBEsol, in our DFT code (1 atoms): 9 s on 8 vCPUs (AMD EPYC)."]}